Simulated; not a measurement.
{"formula": "Sc3As2S", "space_group": "P-3m1", "property": "phonon-limited electrical resistivity", "method": {"name": "Harmonic phonons and their coupling to the electrons by linear response in r²SCAN, without spin–orbit coupling, and then the Boltzmann equation, whose result our own script scales to the converged plasma energy", "program": "dft", "known_error": "In our tests it gave 0.35 to 1.6 times the measured resistivities of 37 compounds, and typically 0.85 times."}, "notes": ["The mesh of phonons stands for a supercell 11 Å wide. The electrons' smearing of 0.4 eV, with which the phonons were calculated, can hide a weak charge-density wave. For the sums over the Fermi surface, the phonons and their coupling were interpolated onto a much denser mesh.", "The resistivity that is given without an axis is the inverse of the conductivity's mean over directions, the mean free path is a mean too, and the plasma energy a root mean square.", "The wire is a square one along the best of three directions at right angles, whose walls scatter every electron diffusely. Wires in other directions may differ: in our two tests on cubic metals, they gave up to 7% more in NiAl, and about twice as much in ReO₃.", "In our tests on 20 superconductors, λ in r²SCAN was typically 1.5 times the value inferred from experiment."], "caution": "Some of these results are doubtful; see the notes after them.", "structure": {"cell": {"a": 3.813, "c": 9.339}, "sites": [["Sc", "1a", 0, 0, 0], ["Sc", "2d", "1/3", "2/3", 0.3345], ["As", "2d", "1/3", "2/3", 0.8293], ["S", "1b", 0, 0, 0.5]], "relaxed_in": "r²SCAN", "starting_structure": "a calculated one from the Open Quantum Materials Database"}, "values": {"resistivity_300K_microohm_cm": 19, "resistivity_by_axis_300K_microohm_cm": {"a": 19, "c": 19}, "resistivity_rise_300K_percent_per_K": 0.39, "resistivity_77K_microohm_cm": 2.0, "resistivity_of_8nm_wire_along_best_of_three_axes_300K_microohm_cm": 43, "current_weighted_mean_free_path_300K_nm": 9.9, "drude_lifetime_300K_fs": 14, "electronic_thermal_conductivity_by_wiedemann_franz_300K_W_per_m_K": 38, "plasma_energy_eV": 4.3, "plasma_energy_by_axis_eV": {"a": 4.3, "c": 4.2}, "root_mean_square_fermi_speed_1e6_m_per_s": 0.69, "states_of_both_spins_at_fermi_level_per_eV_per_atom": 0.29, "electron_phonon_coupling_lambda": 0.25, "transport_electron_phonon_coupling": 0.32, "phonon_energy_below_which_half_of_the_transport_coupling_lies_meV": 26, "phonon_energy_below_which_half_of_the_resistivity_at_77K_lies_meV": 22}, "ground_state": {"method": "r²SCAN", "program": "dft", "energy_above_hull_meV_per_atom": 12, "magnetic_order": "none"}, "notes_on_the_results": {"notes": ["In μΩ cm, the resistivity is 1207 times the transport coupling, λ_tr, over the square of the plasma energy in eV, times 0.92 for how fully 300 K excites the phonons, and times 0.98 for the rest: the current favours the states that scatter least, and the bands change within kT of the Fermi level. The rise with temperature and the value at 77 K are by Ziman's formula, which at 77 K lay 10 to 80% above the full Boltzmann equation in our tests.", "The mean free path isn't scaled to the converged plasma energy, and its convergence with the mesh for the Fermi surface wasn't checked. With an eighth of the points on the mesh for the Fermi surface, the resistivity comes out 4% lower, and changes by up to 4% along single directions, and the wire's differs by 2%. The full mesh's density of states is within 3% of the converged one. The phonons' own mesh wasn't refined. The phonons were calculated directly at none of the wavevectors that would double the primitive cell, so an instability there could be missed.", "The remaining notes are on the crystal's structure and ground state.", "The crystal lies 12 meV per atom above another structure of this formula, one from OQMD in space group Immm."]}, "run_times": {"this_property": ["r²SCAN single point, 2 runs (6 atoms): 4 s (72 k-points) and 9 s (882 k-points) on 4 vCPUs (Intel Xeon).", "r²SCAN relaxation (6 atoms, 400 k-points, 2 steps): 6 s on 4 vCPUs (Intel Xeon).", "r²SCAN DFPT electron–phonon coupling with its ground state, Boltzmann resistivity and Eliashberg equations (6 atoms, 243 k-points, 9-point q-mesh, 4,608-point fine k- and q-mesh): 13 min on 16 vCPUs (AMD EPYC).", "Together these used 3.6 vCPU-hours."]}}